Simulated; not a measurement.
{"formula": "Na2Ag2PuTe4", "space_group": "C2/m", "property": "altermagnetism and spin splitting", "method": {"name": "r²SCAN+rVV10", "program": "dft", "known_error": "Its classing of a given order agreed with a second analysis for all 137 antiferromagnets in our tests, so it is as sure as the calculated order and structure."}, "notes": ["These values belong to the calculated collinear order, which may well not be the real one, and another order would have others.", "The values leave out spin–orbit coupling.", "The remaining notes are on the crystal's structure and ground state.", "A partly filled 5f shell has several states in r²SCAN, and a calculation can end in one that is up to 0.1 eV per atom above the lowest, with another gap and another ranking of the magnetic orders. In our tests, r²SCAN's volumes for metals with moments on plutonium ran from 6% too small to 10% too large.", "The moments on plutonium are the spins alone, without the orbital moment, which opposes the spin and is usually as large or larger. The real moments on plutonium, and their order, may be quite different, and in many such metals they vanish. With five 5f electrons plutonium's real moment is about 1 μB at most, and with six it is zero, so a larger spin here doesn't mean a larger real moment.", "DFT can miss strong correlation in the 5f bands of plutonium, so the real states at the Fermi level may be quite different.", "r²SCAN+rVV10 can give a metal moments that are too large, or that the real one lacks, and can choose the wrong order."], "structure": {"cell": {"a": 15.746, "b": 4.362, "c": 8.084, "beta": 113.81}, "sites": [["Na", "4i", 0.129, 0, 0.5716], ["Ag", "4i", 0.3131, 0, 0.0024], ["Pu", "2a", 0, 0, 0], ["Te", "4i", 0.2125, 0, 0.236], ["Te", "4i", 0.4963, 0, 0.2635]], "relaxed_in": "r²SCAN+rVV10", "starting_structure": "a calculated one from the Alexandria database"}, "values": {"is_altermagnet": false, "largest_spin_moment_within_a_sphere_μB": 4.75}, "ground_state": {"method": "r²SCAN+rVV10", "program": "dft", "energy_above_hull_meV_per_atom": 18, "magnetic_order": "antiferromagnetic"}, "notes_on_the_results": {"notes": ["In the calculated order, spins are parallel out to 4.36 Å, and opposed in all of the Pu–Pu pairs at 8.08 Å and in all at 8.17 Å. The real crystal's pattern can be another.", "It isn't an altermagnet, since a translation takes one spin's atoms to the other's, which makes the two spins' bands the same at every k-point. None of the orders that were searched is one.", "The remaining notes are on the crystal's structure and ground state.", "Spin–orbit coupling takes the ground state's density of states at the Fermi level from 0.30 to 0.39 per eV per atom."]}}